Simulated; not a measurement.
{"formula": "BaCaGeO4", "space_group": "P2_1/m", "property": "large polarons", "method": {"name": "r²SCAN, by Fröhlich's model and Feynman's solution of it, from the band masses, the Born charges and the vibrations at Γ", "program": "dft", "known_error": "In our tests on six simple semiconductors and halides, the electrons' coupling lay within 20% of the value that follows from measurements in five (listed by Devreese, arXiv:cond-mat/0004497) and was half of it in CuCl (whose measured phonon we took from memory), and holes, edges of d or f bands and compounds of Pb, Bi or Po weren't tested."}, "notes": ["Masses are in electron masses, at the polar phonons' energy from each band edge, and α is the Fröhlich coupling. The model leaves out short-range forces, which can trap a carrier whatever its α.", "The remaining notes are on the crystal's structure and ground state.", "The gap in r²SCAN is typically 20 to 30% too narrow, by our tests."], "caution": "Some of these results are doubtful; see the notes after them.", "values": {"electron_frohlich_coupling": null, "electron_polaron_binding_meV": null, "electron_polaron_mass_m_e": null, "hole_frohlich_coupling": null, "hole_polaron_binding_meV": null, "hole_polaron_mass_m_e": null, "mean_longitudinal_polar_phonon_meV": null}, "structure": {"cell": {"a": 5.714, "b": 5.837, "c": 7.109, "beta": 108.07}, "sites": [["Ba", "2e", 0.2133, 0.25, 0.4312], ["Ca", "2e", 0.3042, 0.25, 0.9625], ["Ge", "2e", 0.7536, 0.25, 0.8271], ["O", "2e", 0.9375, 0.25, 0.6685], ["O", "2e", 0.9496, 0.25, 0.0695], ["O", "4f", 0.456, 0.5179, 0.2171]], "relaxed_in": "r²SCAN", "starting_structure": "a calculated one from the Alexandria database"}, "ground_state": {"method": "r²SCAN", "program": "dft", "energy_above_hull_meV_per_atom": 64, "magnetic_order": "none"}, "notes_on_the_results": {"notes": ["A polar vibration is so soft that the coupling depends on small errors in the forces. The lowest polar one lies at 5i cm⁻¹, and its kinetic energy is 61% O and 36% Ca. Adding (2.5 meV)² to the square of each vibration's energy changes the coupling by more than our limit of 8%.", "ε∞ is 3.17 and ε₀ is too large to be sure of, and 1/ε∞ − 1/ε₀, as a mean over directions, is 0.312. The longitudinal polar modes that screen most lie between 3 and 95 meV. One mean stands for them only roughly. Of all this, only ε∞ counts as a value.", "Electrons, at Γ: the conductivity mass is 0.47, and α uses ⟨√m⟩² = 0.47. Summed over the polar modes, α is 6.49, and with a mean phonon of 22 meV the length √(ħ/2mω) is 19.2 Å. The polaron is bound by 164 meV, and its mass is 4.4. The polaron's binding and mass are unsure, since so strongly coupled a carrier may well trap itself and hop, which a large polaron's model doesn't describe. None of these numbers for the electrons counts as a value, since they rest on that soft vibration.", "Holes, at Γ: the conductivity mass is 2.2, and α uses ⟨√m⟩² = 4.0. Summed over the polar modes, α is 19.72, and with a mean phonon of 21 meV the length √(ħ/2mω) is 6.8 Å. The polaron is bound by 912 meV, and its mass is 50000. With the band's anisotropy, the coupling is taken to add to the polaron's mass as α = 33.12 would in a round band. By direction and band, the masses run from about 0.79 to 30 or more, so one mass stands for them only roughly. The polaron's binding and mass are unsure, since so strongly coupled a carrier may well trap itself and hop, which a large polaron's model doesn't describe. None of these numbers for the holes counts as a value, since they rest on that soft vibration.", "The lowest vibration at Γ, at 5i cm⁻¹, is too near zero to tell whether the crystal would distort."]}, "run_times": {"this_property": ["r²SCAN DFPT Γ-point phonons, permittivity and Born charges with their ground state (14 atoms, 48 k-points, further k-points of its own for the field's response): 41 s on 16 vCPUs (Intel Xeon).", "r²SCAN single point with band energies (14 atoms, 48 k-points, bands at 105 k-points): 15 s on 16 vCPUs (Intel Xeon).", "Together these used 15 vCPU-minutes."]}}